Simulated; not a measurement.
{"formula": "NiIrGa", "space_group": "C2/m", "property": "plasma frequency and Fermi velocity", "method": {"name": "r²SCAN", "program": "The DFT code and BoltzTraP2 26.3.1", "known_error": "In our tests on 28 metals, its plasma frequencies missed the measured ones by 13% in the median and were mostly too high, most of all in the magnets Fe and FeSn, at 1.7 and 2.6 times the measured."}, "notes": ["BoltzTraP2 interpolated the bands from 1969 irreducible k-points. The sums over the Fermi surface are at 300 K, without spin–orbit coupling. The plasma frequency is Drude's, unscreened. All electrons are taken to have one mean free path λ, which isn't calculated. Correlations that make electrons heavier are left out.", "These are the figures of the magnetic order that is given, and can change much with that order.", "The remaining notes are on the crystal's structure and ground state.", "r²SCAN can give a metal moments that are too large, or that the real one lacks, and can choose the wrong order."], "structure": {"cell": {"a": 7.896, "b": 3.875, "c": 5.157, "beta": 101.46}, "sites": [["Ni", "2a", 0, 0, 0], ["Ni", "2c", 0, 0, 0.5], ["Ir", "4i", 0.3314, 0, 0.1779], ["Ga", "4i", 0.3413, 0, 0.6764]], "relaxed_in": "r²SCAN", "starting_structure": "a calculated one from the Alexandria database"}, "values": {"plasma_frequency_eV": 4.62, "rms_fermi_velocity_1e5_m_per_s": 4.99, "resistivity_times_mean_free_path_1e-16_ohm_m2": 13.2, "lowest_plasma_frequency_eV": 3.79, "highest_plasma_frequency_eV": 5.22, "resistivity_times_mean_free_path_along_best_axis_1e-16_ohm_m2": 11.3, "resistivity_times_mean_free_path_along_worst_axis_1e-16_ohm_m2": 17.3, "spin_polarisation_of_current_percent": 57}, "ground_state": {"method": "r²SCAN", "program": "dft", "energy_above_hull_meV_per_atom": 17, "magnetic_order": "ferromagnetic"}, "notes_on_the_results": {"notes": ["The plasma frequency is 5.22 eV at 9° from a, 4.72 along b and 3.79 at 9° from the normal to the ab plane, with a root mean square of 4.62.", "The resistivity times λ is 11.3 × 10⁻¹⁶ Ω m² along a, 12.2 along b and 17.3 normal to the ab plane, with a harmonic mean of 13.2.", "The mean plasma frequency is 4.09 eV for the majority spin and 2.15 eV for the minority spin, which add in squares. In these sums the two spins have 0.17 and 0.25 states per eV and atom, with root-mean-square velocities of 6.91 and 3.02 × 10⁵ m/s. With one relaxation time, the current's spin polarisation is 57%, in favour of the majority spin."]}, "run_times": {"this_property": ["r²SCAN single point with band energies, 7 runs (6 atoms, 1,470 k-points, spin-polarised): from 23 s (bands at 320 k-points) to 38 s (bands at 656 k-points) on 16 vCPUs (AMD EPYC), summing to 3.2 min.", "BoltzTraP2, band interpolation and Boltzmann transport, 3 runs (6 atoms, 10 bands): from 14 s (262 irreducible k-points) to 28 s (1,969 irreducible k-points) on 4 vCPUs (Intel Xeon), summing to 59 s.", "Together these used 55 vCPU-minutes."]}}